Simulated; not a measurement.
{"fragment": "CHCC", "formula": "C3H", "face": "NbSi₂(10-12)", "about": "Part of a network of reactions for the thermal atomic layer deposition of NbSi2 on itself. The slab was cut from the crystal at rev-vdW-DF2's lattice (a = 4.810, c = 6.607 Å), and is 7.6 Å thick, with its lowest 52% of atoms held and Si outermost. In rev-vdW-DF2 it had the lowest surface energy, by only 1 to 3%, of 24 endings of 6 low-index faces that aren't polar, each in its smallest cell, at chemical potentials midway between those of the film's equilibria with its two neighbouring solids. In rev-vdW-DF2's tests of this slab with Cl, CO and an adatom, a finer k-mesh than the energies' moved an energy of adsorption by up to 0.006 eV (0.5%), a wider cell (where the site was the same) by 0.01 eV (1.0%), and more held layers by 0.03 eV (2.5%), where the percentages are of those energies' mean size.", "method": "Plane-wave PAW DFT. rev-vdW-DF2 made the structures and vibrations, from starts that learned potentials proposed, and r²SCAN+rVV10, optB88-vdW and RPBE are single points on those structures. optB88-vdW is close kin to rev-vdW-DF2, so their agreement shows little, and RPBE has no dispersion, so it binds large fragments too weakly. A star marks what is adsorbed. Each fragment is alone in its cell on a clean face, where a film that grows is crowded and rough. Energies are electronic, with no zero-point energy unless they say so. The slab is Nb27Si60, with its lowest 45 atoms held, in a cell of 1.53 nm² by 22.5 Å, with a dipole correction. Its k-mesh is 2×2 shifted for structures and 3×3 shifted for energies, which are extrapolated from a Gaussian smearing of 0.2 eV. Each energy had a search for lower electronic states. rev-vdW-DF2's also tested for a magnet, and the other methods have spin only where it found one. Free molecules and solids were relaxed in rev-vdW-DF2 too, in cells and meshes of their own, and each method has one cutoff for them and the slab. Atoms count as bonded within 1.22 times the sum of their covalent radii plus 0.1 Å, and hollows of different stacking aren't told apart. Wavenumbers are with the slab held still, so by the reduced mass the stretch of a bond to one of its atoms is too low, by up to about half where that atom is much the lighter.", "search": "The learned potential PET-MAD relaxed 112 starts, which were made by docking it at random sites. It then tried 64 changes to the lowest. Another learned potential relaxed 144 more starts. DFT relaxed 5 of the proposed structures.", "known_errors": ["Against 9 binding energies of H, O and small molecules on Ru, Rh and Ir, derived from measurements, the mean absolute error was 0.33 eV (29% of the mean size) in rev-vdW-DF2, 0.49 (43%) in r²SCAN+rVV10, 0.33 (29%) in optB88-vdW and 0.29 (25%) in RPBE. In rev-vdW-DF2, all of them were too strong. RPBE's error is mostly that of NH₃ and two alkanes, which it binds too weakly or not at all. In rev-vdW-DF2, 7 differences between them of over 0.2 eV (0.61 on average) were 25% off, and 100% had the right sign. So rev-vdW-DF2 missed our pass mark (0.2 eV and 25%, with differences under 50% off and 85% right in sign). Trends between faces are barely tested. No measured case had a halogen, a precursor or a large ligand, or was on Mo or a compound.", "A random 75 early fragments were searched again, about three times as hard and from another seed. In rev-vdW-DF2 that found a state over 0.1 eV lower (3% of a mean formation energy) in 6 of them, by at most 0.8 eV. The larger ones among them had had about 50 to 65 starts on PET-MAD, where later ones have 112."], "formation_energy_eV": {"reaction": "3 CH4(g) → CHCC* + 5.5 H2(g)", "rev-vdW-DF2": 3.55, "r²SCAN+rVV10": 4.03, "optB88-vdW": 3.51, "RPBE": 4.59, "range": "1.08 eV, 28% of their mean size (0.52 eV without RPBE)", "signs": "agree"}, "in_rev-vdW-DF2": {"bonded": "C to 2 Nb and 1 Si; C to 2 Nb; C to 1 Nb and 1 Si", "bonds_to_the_slab_Å": {"C1–Si(s)": [1.82], "C1–Nb(s)": [2.36, 2.37], "C2–Nb(s)": [2.26, 2.59], "C3–Si(s)": [1.86], "C3–Nb(s)": [2.43]}, "own_bonds_Å": {"C1–C2": 1.32, "C2–C3": 1.39, "C3–H4": 1.1}, "bader_charge_e": -2.13, "bader_charges_e": {"C1": -1.02, "C2": -0.39, "C3": -0.79, "H4": 0.08}, "work_function_eV": {"clean": 4.98, "with_it": 4.78}, "d_band_centre_of_the_bonded_atoms_when_clean_eV": 0.6, "largest_move_of_a_slab_atom_Å": 1.02, "wavenumbers_cm-1": "108 277 321 379 470 519 602 726 1050 1166 1677 3006", "poses_and_their_eV_above_it_on_the_structures_mesh": [["C to 2 Nb and 1 Si; C to 2 Nb; C to 1 Nb and 1 Si", 0.0], ["C to 2 Nb and 1 Si; C to 2 Nb; C to 1 Nb and 1 Si", 0.15], ["C to 1 Nb and 2 Si; C to 1 Nb; C to 1 Nb and 1 Si", 0.4], ["C to 2 Nb and 1 Si; C to 1 Nb; C to 1 Nb and 1 Si", 0.47], ["C to 1 Nb and 2 Si; C to 2 Nb; C to 2 Nb and 1 Si; H to 1 Nb", 0.5]], "structure_Å": "C1 0.00 0.00 0.16; C2 0.68 1.09 0.45; C3 1.93 1.61 0.79; H4 2.40 1.23 1.70; Nb(s) -1.02 1.33 -1.49; Nb(s) 1.97 0.15 -1.15; Si(s) -1.38 -1.16 -0.08; Si(s) 2.82 2.77 -0.36"}, "notes_on_the_results": {"doubts": ["It moves an atom of the slab by 1.02 Å, so it doesn't simply lie on the face as that was cut."]}, "run_times": ["a search for a fragment's poses with the learned potential PET-MAD (91 atoms): 377 s on 16 vCPUs (AMD EPYC).", "relaxations with a learned potential, and not DFT (91 atoms): 22 s on one shared H100.", "rev-vdW-DF2 relaxation of a slab, 6 runs (87 to 91 atoms): 33 to 222 s each on 16 vCPUs (AMD EPYC, Intel Xeon).", "rev-vdW-DF2 single point on a slab, with a search for lower electronic states, 3 runs (87 to 91 atoms): 16 to 213 s each on 16 vCPUs (AMD EPYC).", "r²SCAN+rVV10 single point on a slab, with a search for lower electronic states, 2 runs (87 to 91 atoms): 126 to 403 s each on 16 vCPUs (AMD EPYC, Intel Xeon).", "optB88-vdW single point on a slab, with a search for lower electronic states, 2 runs (87 to 91 atoms): 36 to 59 s each on 16 vCPUs (AMD EPYC).", "RPBE single point on a slab, with a search for lower electronic states, 2 runs (87 to 91 atoms): 31 to 57 s each on 16 vCPUs (AMD EPYC, Intel Xeon).", "rev-vdW-DF2 force constants of an adsorbate by finite differences in the DFT code (91 atoms): 516 s on 16 vCPUs (Intel Xeon)."]}